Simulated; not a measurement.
{"formula": "Ta8NbMo2", "space_group": "C2/m", "property": "relaxed structure and formation energy", "method": {"name": "r²SCAN", "program": "dft", "known_error": "On alloys and other crystals with few anions or none in our tests, it missed measured formation enthalpies by 0.05 eV per atom and volumes by 1.5% on average. Its competing phases and elements may have used any of our builds. Put on one zero, their energies agreed within 0.13 meV per atom in nine of ten, but about one magnetic run in fifty ended in another state."}, "notes": ["A learned potential took the relaxation's first steps, and DFT finished it. No distortion of lower symmetry was looked for, except any that an order of spins or orbitals brings, so the crystal may be unstable against one.", "The values with spin–orbit coupling rest on a further run, with no atom moved. All the others leave it out.", "The hull is built from a list of measured and predicted phases of these elements, in the same method. Most of those were relaxed by a learned potential and then loosely by DFT, which in a few left the potential's cell as it was.", "In our tests the cohesive energies of 22 transition metals missed by 0.4 eV per atom on average, and a compound carries its elements' errors in proportion.", "The states at the Fermi level are averaged over about 0.1 eV.", "A label such as Ta1 counts that element's sites, in the structure's order.", "The formation energy is relative to bcc Ta, bcc Nb and bcc Mo.", "Our list of phases has no other structure of this formula, so none was compared."], "values": {"formation_energy_eV_per_atom": -0.081, "energy_above_hull_meV_per_atom": 11, "cohesive_energy_eV_per_atom": 7.48, "band_gap_eV": 0.0, "states_at_fermi_level_per_eV_per_atom": 0.99, "unenhanced_sommerfeld_coefficient_mJ_per_K2_per_mol_of_atoms": 2.32, "density_g_per_cm3": 14.91, "volume_Å3_per_atom": 17.54, "magnetic_order": "none", "formation_energy_with_spin_orbit_eV_per_atom": -0.086, "band_gap_with_spin_orbit_eV": 0.0, "states_at_fermi_level_with_spin_orbit_per_eV_per_atom": 1.01, "dimensions_of_bonding": 3, "is_polar": false, "nearest_neighbours_Å": {"Ta–Mo": 2.73, "Ta–Nb": 2.76}, "neighbours": {"Ta1": "3 Mo (1 at 2.80 and 2 at 2.81 Å), 1 Nb at 2.84 Å and 10 Ta at 2.90 to 3.36 Å", "Ta2": "3 Mo (1 at 2.74 and 2 at 3.32 Å), 1 Nb at 2.76 Å and 10 Ta at 2.83 to 3.36 Å", "Ta3": "3 Mo (1 at 2.76 and 2 at 2.83 Å), 9 Ta at 2.88 to 3.40 Å and 2 Nb at 2.88 Å", "Ta4": "2 Mo at 2.73 and 3.32 Å, 10 Ta at 2.81 to 3.25 Å and 2 Nb at 3.30 Å", "Nb": "12 Ta (8 at 2.76 to 2.88 and 4 at 3.30 Å) and 2 Mo at 3.31 Å", "Mo": "11 Ta (8 at 2.73 to 2.83 and 3 at 3.32 Å), 2 Mo at 3.29 Å and 1 Nb at 3.31 Å"}, "lowest_mixture_of_other_formulas": [{"formula": "Ta5Mo2", "space_group": "C2/m", "share_of_atoms": 0.636, "formation_energy_eV_per_atom": -0.141, "structure_is_from": "Alexandria"}, {"formula": "Ta", "space_group": "P-42_1m", "share_of_atoms": 0.212, "formation_energy_eV_per_atom": -0.01, "lies_below_the_elements_reference": true, "structure_is_from": "the Materials Project"}, {"formula": "Ta2Nb3", "space_group": "C2/m", "share_of_atoms": 0.151, "formation_energy_eV_per_atom": -0.005, "structure_is_by_analogy": true}], "energy_above_that_mixture_meV_per_atom": 11}, "structure": {"cell": {"a": 13.45, "b": 4.651, "c": 7.077, "beta": 119.37}, "sites": [["Ta", "4i", 0.0953, 0, 0.4571], ["Ta", "4i", 0.1819, 0, 0.9224], ["Ta", "4i", 0.3599, 0, 0.8067], ["Ta", "4i", 0.4495, 0, 0.2727], ["Nb", "2a", 0, 0, 0], ["Mo", "4i", 0.2746, 0, 0.3638]], "relaxed_in": "r²SCAN", "before_relaxation": {"source": "a calculated one from the Alexandria database", "space_group": "C2/m", "cell": {"a": 13.538, "b": 4.653, "c": 7.113, "beta": 119.29}, "sites": [["Ta", "4i", 0.0951, 0, 0.457], ["Ta", "4i", 0.1819, 0, 0.9213], ["Ta", "4i", 0.3602, 0, 0.807], ["Ta", "4i", 0.4501, 0, 0.2729], ["Nb", "2a", 0, 0, 0], ["Mo", "4i", 0.2745, 0, 0.3638]]}}, "notes_on_the_results": {"notes": ["The relaxed crystal is itself among the listed phases, one from Alexandria.", "No lower state came from starting with parallel or opposed spins."]}, "run_times": {"relaxation_and_ground_state": ["The learned potential PET-MAD, first guess at the structure, which DFT may not use (11 atoms): 16 s on 4 vCPUs (AMD EPYC).", "r²SCAN single point, 2 runs (11 atoms): 15 s (200 k-points, light settings) and 17 s (48 k-points, spin-polarised) on 4 vCPUs (AMD EPYC).", "r²SCAN single point, 12 runs (11 atoms): from 9 s (200 k-points, spin-polarised, light settings) to 14 s (525 k-points) on 16 vCPUs (AMD EPYC), summing to 2.2 min.", "r²SCAN relaxation, 2 runs (11 atoms): 13 s (192 k-points, 6 steps) and 19 s (525 k-points, 5 steps) on 16 vCPUs (AMD EPYC).", "r²SCAN single point with band energies (11 atoms, 240 k-points, bands at 296 k-points): 19 s on 16 vCPUs (AMD EPYC).", "r²SCAN single point with density of states (11 atoms, 108 k-points, 864-point k-mesh for the density of states): 10 s on 16 vCPUs (AMD EPYC).", "r²SCAN+SOC single point with density of states (11 atoms, 108 k-points, 864-point k-mesh for the density of states): 45 s on 16 vCPUs (AMD EPYC).", "Together these used 66 vCPU-minutes."]}}